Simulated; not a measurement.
{"material": "amorphous ZrSiO₄", "defect": "interstitial Cu", "method": "These results are calculated by density functional theory, in the hybrid HSE06 unless a key names another functional. The film is modelled by 6 periodic cells, with no surface, which were chosen from 8 for a low energy, a wide gap and few dangling bonds. First the learned potential PET-MAD-S 1.6 quenched them from the melt at about 70 K/ps, with springs to keep hot anions from pairing. r²SCAN then aged each by keeping whichever of over 100 local disturbances lowered it, and r²SCAN+rVV10 relaxed it to zero stress. Plain r²SCAN then relaxed its atoms once more. Each site is a random hollow of a cell. The film only relaxes about the defect, and isn't melted or annealed with it, so an impurity that was there during growth may be bonded otherwise. The search can move the defect by a bond or more, and to another place at each charge. Our plane-wave PAW DFT code relaxed each charge at fixed volume and spin, first in r²SCAN (500 eV) from distorted starts and from the neighbouring charges' structures, and then in HSE06 (450 eV) from the best of those, at Γ. Spin–orbit coupling and zero-point motion are left out. Charged cells have Kumagai and Oba's correction, and vertical levels that of Gake et al., both in our own code, with the film's dielectric constants from perturbation theory in r²SCAN, at Γ in one to three of its cells.", "known_error": "In our tests, mostly on vacancies, H and main-group guests in oxides and nitrides, a site's thermodynamic level in HSE06 moved by 0.05 eV in VASP at the same structures (root mean square), by 0.2 in a cell four times as large, and by 0.2 with 60% more starts, which moved a mean of six sites by 0.1. Most hardly moved, and a few by 1 eV or more. Those starts moved HSE06's vertical levels by 0.4 eV, and formation energies in both HSE06 and r²SCAN by 0.2, apart from two sites in Si₃N₄. Where we compared them, HSE06's gaps of such cells lay from about 1.5 eV under measured ones (SiO₂ and AlN) to about 1 over (Nb₂O₅), so whether a level near an edge is in a real film's gap isn't settled.", "check_against_measurements": "In HSE06, eleven vertical levels in amorphous oxides were 0.9 eV from measured absorption, photoemission and detrapping energies (root mean square), which misses our bar of 0.6, though an absorption also has the attraction that these leave out. The error in a change was 1.2 eV, against 2.1 for predicting none. HSE06's thermodynamic levels in two silicate glasses failed against redox potentials in melts: under 80% of pairs were in order, and changes were worse than predicting none. A melt compensates each charge and these cells don't, and the errors follow the defect's charge, by about 1 eV for each unit.", "definitions": "A level is the Fermi level at which two relaxed charges are equal in energy, whatever barrier lies between them. A vertical level keeps the atoms of its first charge, and has no attraction between electron and hole. Each method's edges are its own highest filled and lowest empty levels of the same cell with nothing added. They can be tail states, and they and the film's own traps can lie on the miscoordinated atoms that a fast quench leaves. U is the level at which a charge gains an electron less that at which it loses one. It is given only at sites where every carrier is on or beside the defect, and the spin on the Cu changes in both steps with no bond between anions made or broken, so its mean needn't be the difference of the mean levels. A carrier counts as spread if under about half of it lies in a sphere of 15 atoms' volume. So small a cell can't hold a shallow, hydrogen-like state. A state with no unpaired electron is spin-restricted. Each method has its own state of each charge, which is the lowest that it found, except that one with a spread carrier has to be 0.7 eV lower to count, and one with a carrier trapped elsewhere 0.5 eV. Charges that weren't tried can be lower, as the film itself can trap further carriers. A bond is any contact within 0.45 Å of the covalent radii's sum that no third atom bridges at over 80°. Formation energies have the Fermi level at the method's own valence edge, and exchange atoms with fcc Cu. They leave out what the glass itself gained, where undoing the defect shows a gain. If the Cu held all the change, its formal valence would be the charge. An atom's spin or share is that in its Voronoi cell.", "charges_tried": ["+3", "+2", "+1", "0", "−1"], "site": "1 of 6", "place_angstrom": [2.29, 1.23, 10.57], "the_host_cells_atoms_by_number_of_bonds_in_r2scan": {"O": {"2": 33, "3": 36, "4": 3}, "Si": {"4": 18}, "Zr": {"5": 2, "6": 8, "7": 8}}, "structure_before_relaxing_made_from_the_r2scan_host": {"lattice_angstrom": [[11.084, 0.265, -0.068], [0.266, 10.973, -0.042], [-0.077, -0.032, 11.637]], "positions_angstrom": {"O1": [9.82, 7.13, 3.69], "O2": [6.81, 10.39, -0.11], "O3": [0.65, 6.3, 7.88], "O4": [3.04, 5.74, 3.39], "O5": [5.1, 5.88, 1.93], "O6": [3.77, 9.4, 2.96], "O7": [9.84, 10.8, 1.28], "O8": [6.15, 8.23, 4.03], "O9": [10.54, 1.87, 10.4], "O10": [9.14, 4.56, 3.2], "O11": [3.61, 0.54, 6.44], "O12": [2.41, 5.33, 5.92], "O13": [9.44, 2.36, 5.81], "O14": [3.63, 9.75, 8.67], "O15": [0.62, 1.64, 1.38], "O16": [1.26, 1.11, 7.42], "O17": [5.19, 9.36, 6.3], "O18": [3.4, 1.99, 8.78], "O19": [8.19, 1.02, 10.53], "O20": [6.31, 7.93, 1.06], "O21": [9.7, 0.48, 8.25], "O22": [0.41, 2.14, 4.1], "O23": [9.75, 4.09, 0.67], "O24": [5.47, 8.5, 10.26], "O25": [9.22, 1.44, 3.34], "O26": [6.6, 11.03, 8.93], "O27": [5.15, 2.72, 3.49], "O28": [2.81, 7.47, 1.52], "O29": [5.91, 5.91, 10.99], "O30": [4.7, 3.52, 0.77], "O31": [2.58, 11.62, 3.25], "O32": [2.23, 10.15, 1.15], "O33": [3.21, 5.61, 11.14], "O34": [-0.2, 10.83, 5.17], "O35": [10.44, 7.26, 10.0], "O36": [5.66, 1.77, 10.92], "O37": [8.77, 8.61, 8.5], "O38": [7.02, 0.33, 2.56], "O39": [8.23, 7.01, 6.43], "O40": [6.8, 1.05, 5.56], "O41": [7.72, 5.67, 1.35], "O42": [0.64, 8.27, 0.5], "O43": [2.64, 7.86, 10.18], "O44": [11.5, 5.07, 9.98], "O45": [0.98, 8.96, 3.02], "O46": [5.12, 11.03, 4.19], "O47": [3.79, 7.74, 5.06], "O48": [10.28, 8.83, 6.35], "O49": [7.5, 3.05, 1.66], "O50": [4.28, 0.6, 1.42], "O51": [0.59, 4.91, 3.74], "O52": [8.47, 2.7, 8.61], "O53": [1.67, 10.47, 10.31], "O54": [1.19, 5.09, 0.95], "O55": [7.66, 9.38, 6.22], "O56": [7.71, 4.5, 6.45], "O57": [4.53, 4.56, 9.02], "O58": [5.95, 7.52, 7.99], "O59": [5.62, 3.04, 6.74], "O60": [8.12, 8.2, 10.94], "O61": [3.11, 2.89, 6.31], "O62": [2.38, 3.17, 2.58], "O63": [5.27, 5.6, 5.72], "O64": [3.52, 6.6, 7.83], "O65": [8.94, 9.84, 3.62], "O66": [9.41, 5.48, 8.22], "O67": [10.05, 5.34, 5.6], "O68": [1.21, 8.91, 8.28], "O69": [1.12, 7.1, 4.92], "O70": [1.86, 9.39, 5.95], "O71": [2.33, 3.05, 11.3], "O72": [10.15, 9.88, 10.37], "Si73": [9.38, 8.56, 10.0], "Si74": [1.81, 5.68, 4.46], "Si75": [3.42, 10.78, 2.12], "Si76": [9.24, 1.53, 9.41], "Si77": [8.89, 5.51, 6.68], "Si78": [2.78, 1.64, 7.34], "Si79": [8.79, 8.51, 6.91], "Si80": [10.12, 5.56, 3.99], "Si81": [6.32, 6.26, 0.89], "Si82": [6.64, 0.58, 10.47], "Si83": [10.74, 6.03, 8.91], "Si84": [1.71, 8.65, 1.64], "Si85": [10.19, 1.62, 4.61], "Si86": [8.52, 4.29, 1.71], "Si87": [2.29, 9.29, 9.44], "Si88": [1.38, 1.95, 2.82], "Si89": [8.92, 11.12, 2.53], "Si90": [6.65, 8.75, 11.36], "Zr91": [0.4, 3.31, -0.05], "Zr92": [5.95, 7.39, 5.97], "Zr93": [6.93, 10.21, 4.43], "Zr94": [1.34, 6.52, 11.27], "Zr95": [3.6, 9.84, 5.12], "Zr96": [5.77, 2.05, 1.76], "Zr97": [4.45, 6.58, 9.76], "Zr98": [10.69, 8.82, 4.27], "Zr99": [4.88, 1.88, 5.24], "Zr100": [4.35, 7.42, 3.09], "Zr101": [1.96, 7.36, 6.81], "Zr102": [3.2, 4.63, 1.51], "Zr103": [4.08, 3.05, 10.37], "Zr104": [0.37, 10.51, 7.14], "Zr105": [11.0, 0.06, 11.61], "Zr106": [4.13, 4.61, 6.97], "Zr107": [7.69, 2.56, 6.78], "Zr108": [5.52, 9.49, 8.31], "Cu109": [2.29, 1.23, 10.57]}}, "gap_in_hse06_ev": 5.65, "gap_in_r2scan_ev": 4.43, "levels": [{"charges": "+3/+2", "above_valence_edge_in_hse06_ev": 0.25, "below_conduction_edge_in_hse06_ev": 5.41, "above_valence_edge_in_r2scan_ev": -0.01}, {"charges": "+2/+1", "above_valence_edge_in_hse06_ev": 2.58, "below_conduction_edge_in_hse06_ev": 3.07, "above_valence_edge_in_r2scan_ev": 1.74}, {"charges": "+1/0", "above_valence_edge_in_hse06_ev": 4.92, "below_conduction_edge_in_hse06_ev": 0.73, "above_valence_edge_in_r2scan_ev": 4.08, "notes_on_hse06": ["Here a carrier lies mainly on the film's atoms beyond the defect's first neighbours at charge 0, in a trap that the film has anyway or that the defect made."]}, {"charges": "0/−1", "above_valence_edge_in_hse06_ev": 4.45, "below_conduction_edge_in_hse06_ev": 1.2, "above_valence_edge_in_r2scan_ev": 3.44, "notes_on_hse06": ["Here a carrier lies mainly on the film's atoms beyond the defect's first neighbours at charge 0, in a trap that the film has anyway or that the defect made."]}, {"charges": "+1/−1", "above_valence_edge_in_hse06_ev": 4.69, "below_conduction_edge_in_hse06_ev": 0.97, "above_valence_edge_in_r2scan_ev": 3.76}], "vertical_levels": [{"from_charge": "+3", "to_charge": "+2", "above_valence_edge_in_hse06_ev": 1.55, "below_conduction_edge_in_hse06_ev": 4.1}, {"from_charge": "+2", "to_charge": "+1", "above_valence_edge_in_hse06_ev": 4.34, "below_conduction_edge_in_hse06_ev": 1.31}, {"from_charge": "+1", "to_charge": "+2", "above_valence_edge_in_hse06_ev": 0.79, "below_conduction_edge_in_hse06_ev": 4.86}, {"from_charge": "−1", "to_charge": "0", "above_valence_edge_in_hse06_ev": 1.81, "below_conduction_edge_in_hse06_ev": 3.84}], "u_by_charge_in_hse06_ev": {"+2": 2.34}, "states_in_hse06": [{"charge": "+3", "unpaired_electrons": 0, "carriers": "on or beside the defect", "lowest_of_the_charges_tried_at_fermi_levels": "below 0.25 eV", "formation_energy_in_r2scan_ev": -3.55, "correction_included_in_hse06_ev": 1.71, "bonds_of_the_added_Cu": "O at 1.79, O at 1.83, O at 1.91, O at 1.91 Å", "other_minima": [{"uncorrected_energy_over_this_in_hse06_ev": -0.16, "unpaired_electrons": 2, "carriers": "some trapped elsewhere in the film"}, {"uncorrected_energy_over_this_in_hse06_ev": 0.2, "unpaired_electrons": 2}], "unpaired_electrons_tried_in_either_method": [0, 2], "starts": {"HSE06": 4, "r²SCAN": 17}, "largest_force_ev_per_angstrom": 0.015, "relaxed_positions_of_atoms_that_moved_over_0.15_angstrom": {"O2": [6.96, 10.53, -0.14], "O3": [0.94, 6.31, 8.32], "O4": [3.02, 5.62, 3.5], "O7": [9.8, 10.55, 1.31], "O8": [6.06, 8.21, 4.25], "O9": [10.79, 2.1, 10.09], "O11": [3.39, 0.52, 6.35], "O13": [9.4, 2.43, 5.64], "O14": [3.84, 10.06, 8.93], "O15": [0.48, 1.34, 1.23], "O16": [1.16, 1.21, 7.61], "O17": [4.84, 9.24, 6.6], "O18": [3.12, 2.15, 8.68], "O19": [8.36, 1.2, 10.52], "O22": [0.44, 2.09, 3.94], "O23": [9.72, 3.97, 0.76], "O24": [5.56, 8.6, 10.33], "O26": [6.7, 11.21, 8.93], "O27": [4.98, 2.59, 3.4], "O28": [2.99, 7.26, 1.57], "O30": [4.39, 3.47, 0.78], "O31": [2.64, 11.68, 3.04], "O32": [2.35, 9.93, 1.12], "O33": [3.23, 5.39, 10.94], "O36": [5.73, 1.93, 10.91], "O42": [0.87, 8.16, 0.33], "O43": [2.86, 7.88, 10.08], "O44": [11.37, 4.94, 10.04], "O45": [0.99, 8.69, 2.9], "O46": [5.1, 10.88, 4.3], "O47": [3.68, 7.66, 5.12], "O48": [10.12, 8.92, 6.39], "O49": [7.35, 3.11, 1.69], "O50": [4.41, 0.4, 1.4], "O52": [8.53, 2.69, 8.44], "O54": [1.25, 5.25, 0.77], "O55": [7.42, 9.45, 6.41], "O57": [4.66, 4.56, 8.93], "O58": [6.01, 7.53, 8.19], "O61": [3.08, 2.89, 6.15], "O62": [1.89, 3.2, 1.96], "O64": [3.76, 6.63, 7.65], "O68": [1.52, 8.99, 8.18], "O69": [1.05, 7.01, 5.05], "O70": [1.69, 9.29, 5.79], "O71": [2.15, 2.65, 10.82], "Si76": [9.36, 1.63, 9.3], "Si78": [2.66, 1.7, 7.14], "Si79": [8.64, 8.55, 6.96], "Si82": [6.79, 0.76, 10.46], "Si84": [1.87, 8.41, 1.6], "Si87": [2.48, 9.39, 9.46], "Si88": [1.28, 1.83, 2.59], "Si90": [6.7, 8.88, 11.46], "Zr91": [0.41, 3.36, 0.21], "Zr92": [5.69, 7.38, 6.18], "Zr94": [1.43, 6.45, 10.86], "Zr97": [4.69, 6.67, 9.65], "Zr100": [4.43, 7.34, 3.24], "Zr102": [3.14, 4.88, 1.52], "Zr103": [4.14, 3.28, 10.42], "Zr104": [0.3, 10.37, 7.09], "Zr105": [11.05, -0.34, 11.75], "Zr108": [5.67, 9.59, 8.44], "Cu109": [1.45, 1.84, 9.39]}}, {"charge": "+2", "unpaired_electrons": 1, "carriers": "on or beside the defect", "lowest_of_the_charges_tried_at_fermi_levels": "above 0.25 eV and below 2.58 eV", "formation_energy_in_r2scan_ev": -3.56, "correction_included_in_hse06_ev": 0.89, "bonds_of_the_added_Cu": "O at 1.91, O at 2.00, O at 2.06, O at 2.06, O at 2.24 Å", "atoms_with_most_spin": [{"atom": "Cu109", "spin": 0.73}], "unpaired_electrons_tried_in_either_method": [1], "starts": {"HSE06": 2, "r²SCAN": 13}, "largest_force_ev_per_angstrom": 0.021, "relaxed_positions_of_atoms_that_moved_over_0.15_angstrom": {"O3": [0.72, 6.25, 8.07], "O9": [10.68, 1.83, 10.29], "O15": [0.49, 1.46, 1.33], "O16": [1.26, 1.11, 7.57], "O27": [5.0, 2.67, 3.44], "O30": [4.44, 3.49, 0.8], "O31": [2.64, 11.75, 3.13], "O33": [3.21, 5.46, 11.03], "O42": [0.79, 8.24, 0.37], "O44": [11.39, 5.02, 10.08], "O45": [0.95, 8.8, 2.92], "O54": [1.24, 5.27, 0.88], "O62": [1.95, 3.26, 2.07], "O71": [2.15, 2.77, 10.91], "Si88": [1.3, 1.91, 2.7], "Zr91": [0.47, 3.39, 0.27], "Zr94": [1.35, 6.51, 11.03], "Zr97": [4.57, 6.62, 9.68], "Zr102": [3.2, 4.89, 1.52], "Zr103": [4.07, 3.22, 10.42], "Cu109": [1.48, 1.62, 9.54]}}, {"charge": "+1", "unpaired_electrons": 0, "carriers": "on or beside the defect", "lowest_of_the_charges_tried_at_fermi_levels": "above 2.58 eV and below 4.69 eV", "formation_energy_in_r2scan_ev": -1.81, "correction_included_in_hse06_ev": 0.32, "bonds_of_the_added_Cu": "O at 1.88, O at 1.90, O at 2.20 Å", "unpaired_electrons_tried_in_either_method": [0, 2], "starts": {"HSE06": 3, "r²SCAN": 13}, "largest_force_ev_per_angstrom": 0.033, "relaxed_positions_of_atoms_that_moved_over_0.15_angstrom": {"O33": [3.24, 5.45, 11.05], "O42": [0.71, 8.12, 0.45], "O71": [2.27, 2.9, 11.06], "Zr103": [4.13, 3.25, 10.4], "Cu109": [2.19, 1.13, 10.38]}}, {"charge": "0", "unpaired_electrons": 1, "carriers": "some trapped elsewhere in the film", "formation_energy_in_r2scan_ev": 2.27, "bonds_of_the_added_Cu": "O at 1.86, O at 1.88, O at 2.23 Å", "atoms_with_most_spin": [{"atom": "Zr94", "spin": 0.64, "from_the_added_atom_angstrom": 5.5, "bonds": "O at 2.08, O at 2.15, O at 2.17, O at 2.21, O at 2.37, O at 2.38, O at 2.67 Å"}], "unpaired_electrons_tried_in_either_method": [1], "starts": {"HSE06": 2, "r²SCAN": 12}, "largest_force_ev_per_angstrom": 0.011, "relaxed_positions_of_atoms_that_moved_over_0.15_angstrom": {"O9": [10.49, 1.73, 10.45], "O33": [3.23, 5.43, 11.07], "O44": [11.36, 4.93, 9.96], "O54": [1.25, 4.9, 0.92], "O71": [2.27, 2.87, 11.05], "Zr103": [4.12, 3.24, 10.42], "Cu109": [2.18, 1.11, 10.39]}}, {"charge": "−1", "unpaired_electrons": 0, "carriers": "on or beside the defect", "lowest_of_the_charges_tried_at_fermi_levels": "above 4.69 eV", "formation_energy_in_r2scan_ev": 5.71, "correction_included_in_hse06_ev": -0.11, "bonds_of_the_added_Cu": "O at 1.94, O at 2.27, Si at 2.32, Zr at 2.76 Å", "unpaired_electrons_tried_in_either_method": [0], "starts": {"HSE06": 1, "r²SCAN": 17}, "largest_force_ev_per_angstrom": 0.015, "relaxed_positions_of_atoms_that_moved_over_0.15_angstrom": {"O1": [9.96, 7.31, 3.86], "O2": [6.57, 10.49, -0.14], "O3": [0.74, 6.45, 8.64], "O4": [3.15, 5.72, 3.51], "O7": [9.69, 10.8, 1.23], "O8": [6.38, 8.1, 4.04], "O9": [10.38, 1.74, 10.48], "O10": [9.18, 4.76, 3.26], "O11": [3.78, 0.41, 6.73], "O12": [2.36, 5.26, 6.07], "O13": [9.42, 2.49, 5.72], "O14": [3.52, 8.61, 7.21], "O15": [0.49, 1.45, 1.37], "O17": [5.69, 9.36, 6.24], "O18": [3.39, 2.55, 8.49], "O19": [8.03, 0.87, 10.36], "O23": [9.82, 4.02, 0.85], "O26": [6.33, 11.0, 8.86], "O28": [3.06, 7.35, 1.53], "O30": [4.46, 3.51, 0.83], "O32": [2.31, 10.0, 1.13], "O33": [3.3, 5.39, 10.95], "O34": [-0.34, 10.9, 5.17], "O35": [10.04, 7.02, 10.26], "O36": [5.58, 1.88, 10.85], "O41": [7.85, 5.8, 1.34], "O42": [0.91, 7.98, 0.29], "O43": [2.77, 7.94, 10.06], "O44": [11.28, 4.83, 10.08], "O45": [0.96, 8.68, 2.82], "O46": [5.11, 10.9, 4.36], "O47": [4.09, 7.67, 4.97], "O48": [10.52, 8.71, 6.5], "O49": [7.4, 3.24, 1.74], "O51": [0.68, 5.08, 3.8], "O53": [3.61, 10.32, 9.23], "O54": [1.36, 5.19, 0.74], "O55": [8.16, 9.67, 6.18], "O57": [4.96, 4.52, 9.04], "O58": [5.75, 7.43, 8.02], "O60": [8.0, 8.38, 11.01], "O61": [3.15, 2.7, 6.01], "O62": [1.97, 3.25, 2.13], "O63": [5.17, 5.5, 5.95], "O64": [3.29, 6.1, 8.15], "O68": [1.3, 9.15, 8.35], "O69": [1.34, 7.2, 5.13], "O70": [1.7, 9.62, 5.61], "O71": [2.2, 2.61, 10.92], "O72": [10.25, 9.7, 10.42], "Si74": [1.92, 5.76, 4.6], "Si79": [8.97, 8.57, 6.95], "Si80": [10.21, 5.73, 4.04], "Si82": [6.44, 0.6, 10.35], "Si83": [10.54, 5.91, 9.16], "Si84": [1.85, 8.44, 1.51], "Si87": [2.25, 9.52, 9.67], "Si90": [6.5, 8.86, 11.36], "Zr91": [0.54, 3.34, 0.21], "Zr93": [7.03, 10.13, 4.59], "Zr94": [1.51, 6.43, 10.79], "Zr95": [3.69, 9.67, 5.36], "Zr97": [4.69, 6.53, 9.62], "Zr98": [10.94, 8.98, 4.36], "Zr100": [4.6, 7.51, 3.07], "Zr101": [2.0, 7.32, 7.15], "Zr102": [3.21, 4.89, 1.58], "Zr103": [4.07, 3.27, 10.4], "Zr105": [10.81, 0.08, 11.63], "Zr106": [4.06, 4.38, 7.11], "Zr108": [5.16, 9.5, 8.26], "Cu109": [2.03, 0.73, 10.49]}}]}